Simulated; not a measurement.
{"formula": "Nb2RhTe4", "space_group": "C2/m", "property": "orbital make-up of the electronic states", "method": {"name": "r²SCAN, with Löwdin's projections of the states", "program": "our DFT code", "known_error": "In our tests on 61 crystals, our DFT code and VASP agreed within 0.05 eV on a centre and 1 point on a share nine times in ten, but another choice of orbitals often changes a share by 10 to 60% of itself, and typically moves a centre by 0.1 eV, or by 0.3 for an early metal's d and 0.7 for a metal's p."}, "notes": ["Our DFT code projects the states on free atoms' orbitals, made orthogonal by Löwdin's method, and our own script averages over energy, so counts and shares are approximate.", "A shell's centre is the mean energy of the middle 80% of its filled states, over all its element's atoms, and its marks are the means around their 10% and 90% points. Its count includes its share of the bonds, so a formally empty shell has one too.", "Energies are from the Fermi level, and states are counted down to −12 eV, or −17 for Nb 4d, Te 5s and Te 5p. A shell may have gaps between its marks, so its centre is a mean and needn't be a level. Weight in a distant band can pull a mark far out, and the centre too.", "Densities of states are of both spins, and are converged to about 5%, except beside narrow peaks and in dips. Those at the Fermi level are averaged over about 0.1 eV, so beside a steep edge they take in its tail.", "The rest of the states lies in shells that aren't named, such as most elements' outer s, or in no orbital, as between the atoms. Most metals' empty p shells aren't projected on, so their neighbours' counts and shares take in part of that weight.", "These states are calculated without spin–orbit coupling, which would split Te 5p."], "structure": {"cell": {"a": 14.317, "b": 3.742, "c": 6.79, "beta": 116.13}, "sites": [["Rh", "2a", 0, 0, 0], ["Nb", "4i", 0.2573, 0, 0.3258], ["Te", "4i", 0.0962, 0, 0.439], ["Te", "4i", 0.3633, 0, 0.0231]], "relaxed_in": "r²SCAN", "starting_structure": "a calculated one from the Alexandria database"}, "values": {"filled_shells": {"Rh 4d": {"electrons_per_atom": 8.4, "centre_eV": -2.64, "lower_mark_eV": -4.8, "upper_mark_eV": -1.0}, "Nb 4d": {"electrons_per_atom": 4.4, "centre_eV": -2.35, "lower_mark_eV": -6.7, "upper_mark_eV": -0.4}, "Te 5s": {"electrons_per_atom": 1.7, "centre_eV": -11.99, "lower_mark_eV": -12.9, "upper_mark_eV": -8.7}, "Te 5p": {"electrons_per_atom": 4.1, "centre_eV": -3.79, "lower_mark_eV": -5.8, "upper_mark_eV": -1.4}}, "states_at_the_fermi_level_per_eV_per_atom": 0.45, "mean_states_per_eV_per_atom_in_ranges_from_the_fermi_level": {"−1.5 to 0 eV": 0.69, "−0.3 to 0 eV": 0.54, "0 to 0.3 eV": 0.51, "0 to 1.5 eV": 0.5}, "shares_at_the_fermi_level_percent": {"Nb 4d": 46, "Rh 4d": 24, "Te 5p": 23, "Te 5s": 4, "the rest": 3}, "states_at_the_fermi_level_per_eV_per_atom_of_its_element": {"Rh 4d": 0.74, "Nb 4d": 0.73, "Te 5s": 0.03, "Te 5p": 0.18}}, "ground_state": {"method": "r²SCAN", "program": "our DFT code", "energy_above_hull_meV_per_atom": 60, "magnetic_order": "none"}, "notes_on_the_results": {"notes": ["Within 1.5 eV of the Fermi level the density of states, per eV and atom and averaged over about 0.1 eV, is highest (1.09) at −1.45 eV. Within 1.5 eV of the Fermi level it is lowest (0.40) at +0.65 eV."]}, "run_times": {"this_property": ["Our DFT code, r²SCAN single point with density of states (7 atoms, 600 k-points, 3,564-point k-mesh for the density of states): 41 s on 16 vCPUs (AMD EPYC)."]}}